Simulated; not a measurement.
{"material": "amorphous Ta₅₁Al₃₁Nb₁₈ oxide", "nominal_atomic_percent": {"Al": 9.72, "Nb": 5.64, "O": 68.65, "Ta": 15.99}, "how_its_cells_were_made": "The learned potential PET-MAD-S 1.6 cooled 6 melts of about 101 atoms (starting temperature 4000 to 4500 K) at 89 to 98 K/ps, with its pressure corrected to DFT's, to 45% of their starting temperature, and then to 300 K in a few ps. VASP, in r²SCAN+rVV10 without spin, then relaxed each glass's atoms and volume at 0 K. Springs kept the hot anions from pairing. So fast a quench leaves more disorder than a real glass has, and the composition may really crystallise or unmix.", "cell": "Number 5 of 6. One cell's values scatter about the glass's.", "atoms_in_the_cell": {"Al": 10, "Nb": 6, "O": 70, "Ta": 16}, "structure": {"method": "A learned potential's quench, last relaxed in r²SCAN+rVV10 by our DFT code.", "cubic_cell_side_angstrom": 11.1, "positions_angstrom": {"Al": [[1.16, 2.56, 1.33], [5.49, 5.12, 9.12], [1.08, 5.25, 1.43], [0.63, 6.51, 3.81], [6.18, 5.07, 2.61], [3.13, 4.09, 3.22], [2.78, 4.24, 10.04], [0.51, 7.39, 6.42], [10.91, 0.3, 0.81], [1.35, 1.51, 9.43]], "Nb": [[8.79, 8.16, 5.16], [8.85, 7.34, 1.64], [6.27, 4.18, 5.93], [3.29, 5.79, 6.21], [9.21, 4.28, 2.05], [9.72, 2.87, 5.4]], "O": [[1.85, 5.35, 3.03], [7.94, 3.62, 6.38], [10.45, 8.04, 0.8], [9.01, 8.33, 3.15], [1.57, 3.19, 9.12], [9.62, 1.12, 6.54], [1.71, 6.6, 5.37], [7.23, 8.07, 0.87], [9.23, 7.76, 9.59], [5.25, 10.14, 1.24], [0.5, 1.61, 10.97], [6.49, 6.68, 9.11], [7.41, 9.74, 4.71], [2.17, 3.96, 0.6], [0.85, 9.02, 6.86], [1.02, 0.76, 7.91], [5.2, 0.94, 3.19], [7.15, 7.28, 4.95], [0.2, 2.36, 4.62], [0.31, 1.07, 2.28], [5.36, 2.62, 5.48], [8.9, 5.28, 0.3], [1.18, 8.32, 9.72], [6.26, 8.73, 7.12], [6.55, 0.55, 6.47], [4.01, 5.6, 10.03], [9.29, 4.02, 3.94], [7.92, 5.88, 2.49], [8.62, 7.59, 7.02], [4.64, 10.25, 5.03], [4.23, 8.07, 10.62], [9.06, 2.82, 0.78], [7.13, 3.6, 2.06], [9.5, 10.59, 0.08], [8.5, 1.75, 9.61], [2.27, 2.58, 2.81], [2.56, 10.79, 2.96], [1.59, 5.58, 9.62], [0.61, 10.97, 5.09], [6.03, 0.63, 9.67], [10.03, 4.12, 9.19], [3.61, 4.6, 4.86], [4.75, 3.82, 2.52], [5.4, 8.62, 3.24], [10.69, 3.89, 6.63], [4.25, 3.38, 9.24], [5.19, 5.09, 7.28], [10.54, 6.04, 2.39], [6.31, 5.03, 4.37], [7.5, 9.71, 9.49], [4.37, 7.31, 5.5], [9.45, 9.82, 5.97], [2.97, 1.35, 5.13], [2.2, 4.68, 7.19], [6.83, 4.1, 9.71], [2.83, 0.76, 10.03], [1.77, 6.79, 0.73], [5.31, 6.34, 1.74], [8.34, 1.54, 4.33], [4.73, 2.05, 0.42], [7.12, 1.01, 1.0], [10.24, 10.15, 8.65], [0.85, 10.01, 0.54], [3.36, 8.65, 1.89], [10.43, 7.11, 5.05], [4.16, 1.02, 7.67], [3.13, 7.16, 7.89], [0.04, 6.38, 7.71], [0.93, 8.17, 3.18], [11.09, 3.83, 1.67]], "Ta": [[7.74, 0.3, 10.45], [10.52, 8.98, 10.1], [4.63, 0.94, 5.92], [0.01, 10.67, 6.93], [5.28, 8.09, 1.12], [8.11, 0.23, 5.57], [8.58, 3.7, 10.26], [5.81, 2.17, 1.87], [2.76, 7.16, 9.66], [5.72, 8.52, 5.31], [4.39, 10.26, 2.89], [7.52, 8.07, 8.51], [0.47, 4.65, 8.16], [1.48, 1.03, 3.92], [1.52, 8.48, 1.51], [4.42, 1.55, 9.58]]}}, "density": {"method": "The volume that VASP's r²SCAN+rVV10 gave after the learned potential's quench.", "known_error": "It was 4% from the measured density (root mean square) in 45 oxide glasses and dense films.", "g_per_cm3": 5.88}, "thermal_conductivity": {"method": "Calculated by the harmonic theory of Allen and Feldman, in r²SCAN+rVV10 without spin, by our plane-wave PAW DFT code. That relaxed the cell's atoms again at its volume, to 0.003 eV/Å, and found its force constants by perturbation theory, at 500 eV and Γ. They were interpolated to 4×4×4 wavevectors, with the long-ranged forces of the Born charges. A mode's diffusivity sums its couplings to the others by the heat flux, and we gave that sum's delta function a Gaussian's standard deviation of 1.2 meV, which is four spacings of the lower half of the modes. The modes have Bose–Einstein statistics, and the structure is frozen at every temperature. Anharmonicity, the long free paths of sound waves, any electrons' heat and a film's interfaces are left out.", "known_error": "It usually reads low, and it failed its check on films. For about 55 bulk oxide glasses at room temperature, it gave a median 0.8 of the measured value, and 0.65 to 1.1 for eight in ten. About a quarter of those were measured as diffusivities, which we multiplied by our own heat capacities. For 19 oxide and nitride films the median was 0.8 too, but that range was 0.5 to 1.6, and it predicted the changes between one laboratory's films no better than assuming none. In–Zn and In–Ga–Zn oxides read 0.45 to 0.75, and no oxide of Hf or Zr could be checked. Other temperatures are nearly unchecked, and the cold values can be much lower still, as Si₃N₄'s was at 100 K.", "at_300_k_w_per_m_k": 0.739, "along_x_y_and_z_at_300_k_w_per_m_k": [0.799, 0.68, 0.738], "by_temperature_w_per_m_k": {"100 K": 0.359, "150 K": 0.504, "200 K": 0.608, "250 K": 0.683, "300 K": 0.739, "400 K": 0.812, "500 K": 0.856, "600 K": 0.883}}, "dielectric_response": {"method": "Perturbation theory in r²SCAN+rVV10 by our DFT code, on a shifted 2×2×2 mesh, with the ions' part from the harmonic modes at Γ. One soft mode can dominate that part in a cell.", "known_error": "These weren't themselves checked against measurements. In 356 oxide cells both constants were a median 2% above those of a method in VASP, whose static constant erred by about 25% against measured oxides. That one was 1.6 to 1.8 times too high for five of nine films with much La or Zr, and only 0.4 to 0.6 of the four highest measured constants, those of Nb₂O₅, SrTa₂O₆, LaLuO₃ and a bismuth borate.", "electronic_dielectric_constant": 3.96, "static_dielectric_constant": 16.1, "mean_born_charges_e": {"Al": 3.19, "Nb": 6.04, "O": -2.34, "Ta": 6.0}}, "run_times": ["r²SCAN+rVV10 relaxation, perturbation theory with a field and Allen–Feldman sums in our DFT code (102 atoms): 608 s on 16 vCPUs (AMD EPYC)."]}